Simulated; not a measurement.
{"material": "amorphous GeO₂", "defect": "Cu in place of Ge", "method": "These results are calculated by density functional theory, in the hybrid HSE06 unless a key names another functional. The film is modelled by 6 periodic cells, with no surface, which were chosen from 11 for a low energy and a wide gap. First the learned potential PET-MAD-S 1.6 quenched them from the melt at about 60 K/ps, with springs to keep hot anions from pairing. r²SCAN then aged each by keeping whichever of over 100 local disturbances lowered it, and r²SCAN+rVV10 relaxed it to zero stress. Plain r²SCAN then relaxed its atoms once more. Each site is a random Ge atom of a cell. The film only relaxes about the defect, and isn't melted or annealed with it, so an impurity that was there during growth may be bonded otherwise. Our plane-wave PAW DFT code relaxed each charge at fixed volume and spin, first in r²SCAN (500 eV) from distorted starts and from the neighbouring charges' structures, and then in HSE06 (450 eV) from the best of those, at the k-point (¼, ¼, ¼), with Γ too for the band edges. Spin–orbit coupling and zero-point motion are left out. Charged cells have Kumagai and Oba's correction, and vertical levels that of Gake et al., both in our own code, with the film's dielectric constants from perturbation theory in r²SCAN, at Γ in one to three of its cells.", "known_error": "In our tests, mostly on vacancies, H and main-group guests in oxides and nitrides, a site's thermodynamic level in HSE06 moved by 0.05 eV in VASP at the same structures (root mean square), by 0.2 in a cell four times as large, and by 0.2 with 60% more starts, which moved a mean of six sites by 0.1. Most hardly moved, and a few by 1 eV or more. Those starts moved HSE06's vertical levels by 0.4 eV, and formation energies in both HSE06 and r²SCAN by 0.2, apart from two sites in Si₃N₄. Where we compared them, HSE06's gaps of such cells lay from about 1.5 eV under measured ones (SiO₂ and AlN) to about 1 over (Nb₂O₅), so whether a level near an edge is in a real film's gap isn't settled.", "check_against_measurements": "In HSE06, eleven vertical levels in amorphous oxides were 0.9 eV from measured absorption, photoemission and detrapping energies (root mean square), which misses our bar of 0.6, though an absorption also has the attraction that these leave out. The error in a change was 1.2 eV, against 2.1 for predicting none. HSE06's thermodynamic levels in two silicate glasses failed against redox potentials in melts: under 80% of pairs were in order, and changes were worse than predicting none. A melt compensates each charge and these cells don't, and the errors follow the defect's charge, by about 1 eV for each unit.", "definitions": "A level is the Fermi level at which two relaxed charges are equal in energy, whatever barrier lies between them. A vertical level keeps the atoms of its first charge, and has no attraction between electron and hole. Each method's edges are its own highest filled and lowest empty levels of the same cell with nothing added. They can be tail states, and they and the film's own traps can lie on the miscoordinated atoms that a fast quench leaves. U is the level at which a charge gains an electron less that at which it loses one. It is given only at sites where every carrier is on or beside the defect, and the spin on the Cu changes in both steps with no bond between anions made or broken, so its mean needn't be the difference of the mean levels. A carrier counts as spread if under about half of it lies in a sphere of 15 atoms' volume. So small a cell can't hold a shallow, hydrogen-like state. A state with no unpaired electron is spin-restricted. Each method has its own state of each charge, which is the lowest that it found, except that one with a spread carrier has to be 0.7 eV lower to count, and one with a carrier trapped elsewhere 0.5 eV. Charges that weren't tried can be lower, as the film itself can trap further carriers. A bond is any contact within 0.45 Å of the covalent radii's sum that no third atom bridges at over 80°. Formation energies have the Fermi level at the method's own valence edge, and exchange atoms with fcc Cu and Ge. They leave out what the glass itself gained, where undoing the defect shows a gain. If the Cu held all the change, its formal valence would be the charge plus 4. An atom's spin or share is that in its Voronoi cell.", "charges_tried": ["0", "−1", "−2"], "charges_left_out_as_too_large_for_the_cell": ["−3"], "site": "6 of 6", "place_angstrom": [2.24, 6.26, 4.77], "bonds_of_the_Ge_that_was_there_in_r2scan": "O at 1.72, O at 1.75, O at 1.76, O at 1.77 Å", "the_host_cells_atoms_by_number_of_bonds_in_r2scan": {"Ge": {"4": 36}, "O": {"2": 72}}, "structure_before_relaxing_made_from_the_r2scan_host": {"lattice_angstrom": [[12.216, -0.336, -0.375], [-0.352, 12.298, 0.174], [-0.378, 0.186, 11.481]], "positions_angstrom": {"Ge1": [4.86, 0.44, 0.19], "Ge2": [6.83, 8.52, 10.1], "Ge3": [-0.54, 3.35, 10.43], "Ge4": [0.73, 9.36, 10.86], "Ge5": [4.32, 2.21, 8.97], "Ge6": [9.07, 8.0, 1.31], "Ge7": [1.39, 0.42, 5.83], "Ge8": [5.92, 10.61, 8.27], "Ge9": [1.84, 3.31, 5.37], "Ge10": [1.4, 2.48, 8.1], "Ge11": [11.34, 9.26, 7.46], "Ge12": [0.03, 0.58, 3.05], "Ge13": [2.13, 7.08, 8.0], "Ge14": [7.05, 9.04, 5.98], "Ge15": [1.27, 8.75, 3.51], "Ge16": [6.58, 1.39, 7.22], "Ge17": [6.08, 2.75, 1.65], "Ge18": [10.29, 5.98, 3.48], "Ge19": [3.29, 4.46, 1.14], "Ge20": [4.14, 5.23, 9.86], "Ge21": [1.81, 9.72, 6.42], "Ge22": [4.03, 10.02, 10.54], "Ge23": [-0.35, 6.58, 10.3], "Ge24": [3.63, 7.49, 2.4], "Ge25": [1.88, 1.79, 1.03], "Ge26": [6.91, 4.95, 11.27], "Ge27": [7.38, 5.02, 2.96], "Ge28": [11.21, 3.07, 3.67], "Ge29": [9.01, 1.97, 5.55], "Ge30": [6.43, 7.96, 3.19], "Ge31": [9.42, 6.96, 6.29], "Ge32": [11.46, 10.01, 1.29], "Ge33": [9.22, 1.82, 8.48], "Ge34": [9.28, 11.52, 6.87], "Ge35": [8.71, 6.24, 9.04], "O36": [11.63, 1.87, 2.5], "O37": [2.03, 3.4, 1.7], "O38": [2.29, 3.55, 7.04], "O39": [2.88, 4.55, 10.86], "O40": [0.54, 10.41, 0.48], "O41": [0.18, 3.42, 8.85], "O42": [-0.02, 9.72, 9.33], "O43": [9.75, 2.62, 7.01], "O44": [10.88, 11.55, 1.84], "O45": [1.59, 0.6, 2.27], "O46": [3.52, 6.52, 8.88], "O47": [2.37, 8.69, 2.14], "O48": [0.56, 1.89, -0.12], "O49": [5.15, 1.23, 10.16], "O50": [9.58, 0.33, 5.34], "O51": [1.99, 6.26, 6.47], "O52": [7.41, 7.42, 8.84], "O53": [8.11, 7.6, -0.08], "O54": [2.33, 1.67, 4.97], "O55": [-0.35, 4.98, 11.04], "O56": [7.47, 2.04, 8.59], "O57": [10.27, 6.95, 2.03], "O58": [6.99, 3.31, 3.04], "O59": [6.51, 3.29, 11.62], "O60": [4.78, 3.91, 1.82], "O61": [9.41, 0.08, 8.22], "O62": [2.63, 1.84, 9.15], "O63": [5.15, 8.23, 2.01], "O64": [6.4, 11.95, 7.29], "O65": [4.89, 1.72, 7.39], "O66": [8.73, 5.37, 3.98], "O67": [9.08, 5.65, 7.42], "O68": [2.01, 11.43, 6.69], "O69": [8.31, 10.18, 6.35], "O70": [6.22, 6.23, 3.46], "O71": [10.04, 9.28, 0.63], "O72": [10.02, 8.15, 7.45], "O73": [4.78, 3.89, 8.95], "O74": [5.81, 9.23, 7.19], "O75": [5.75, 1.04, 1.59], "O76": [2.24, 9.49, 4.76], "O77": [9.56, 2.81, 4.15], "O78": [-0.15, 12.2, 4.83], "O79": [3.34, 1.26, 0.28], "O80": [10.88, 10.87, 7.05], "O81": [10.2, 6.75, 9.81], "O82": [3.65, 7.04, 4.11], "O83": [11.3, 4.65, 2.97], "O84": [0.3, 7.75, 11.42], "O85": [0.6, 6.76, 8.8], "O86": [2.43, 4.57, 4.33], "O87": [7.99, 8.47, 2.6], "O88": [8.1, 4.91, 10.01], "O89": [4.17, 11.19, 11.86], "O90": [10.01, 2.49, 9.87], "O91": [5.13, 8.65, 10.6], "O92": [2.62, 8.74, 7.64], "O93": [0.89, 7.09, 3.99], "O94": [7.26, 2.0, 5.72], "O95": [0.08, 3.34, 5.4], "O96": [2.45, 9.33, 10.61], "O97": [4.36, 10.87, 9.03], "O98": [10.63, 6.73, 5.05], "O99": [-0.19, 9.58, 3.14], "O100": [7.88, 5.41, 1.32], "O101": [7.87, 7.52, 5.71], "O102": [6.14, 9.1, 4.48], "O103": [7.12, 10.16, 9.5], "O104": [0.17, 9.12, 6.52], "O105": [5.48, 5.87, 10.8], "O106": [0.64, 1.18, 7.22], "O107": [3.06, 6.14, 1.46], "Cu108": [2.24, 6.26, 4.77]}}, "gap_in_hse06_ev": 5.16, "gap_in_r2scan_ev": 3.88, "levels": [{"charges": "0/−1", "above_valence_edge_in_hse06_ev": 2.72, "below_conduction_edge_in_hse06_ev": 2.43, "above_valence_edge_in_r2scan_ev": 1.28}, {"charges": "−1/−2", "above_valence_edge_in_hse06_ev": 2.12, "below_conduction_edge_in_hse06_ev": 3.03, "above_valence_edge_in_r2scan_ev": 1.73}, {"charges": "0/−2", "above_valence_edge_in_hse06_ev": 2.42, "below_conduction_edge_in_hse06_ev": 2.73, "above_valence_edge_in_r2scan_ev": 1.5}], "vertical_levels": [{"from_charge": "0", "to_charge": "−1", "above_valence_edge_in_hse06_ev": 4.92, "below_conduction_edge_in_hse06_ev": 0.23}, {"from_charge": "−1", "to_charge": "0", "above_valence_edge_in_hse06_ev": 0.84, "below_conduction_edge_in_hse06_ev": 4.32}, {"from_charge": "−1", "to_charge": "−2", "above_valence_edge_in_hse06_ev": 5.07, "below_conduction_edge_in_hse06_ev": 0.09}], "states_in_hse06": [{"charge": "0", "unpaired_electrons": 1, "carriers": "on or beside the defect", "lowest_of_the_charges_tried_at_fermi_levels": "below 2.42 eV", "formation_energy_in_r2scan_ev": 6.01, "bonds_of_the_added_Cu": "O at 1.83, O at 1.94, O at 2.37 Å", "new_bonds_between_anions": ["O51–O82 at 1.33 Å"], "atoms_with_most_spin": [{"atom": "O82", "spin": 0.53, "from_the_added_atom_angstrom": 1.8, "bonds": "O at 1.33, Cu at 1.83 Å"}, {"atom": "O51", "spin": 0.31, "from_the_added_atom_angstrom": 2.8, "bonds": "O at 1.33, Ge at 1.87 Å"}, {"atom": "Cu108", "spin": 0.15}], "other_minima": [{"uncorrected_energy_over_this_in_hse06_ev": 1.01, "unpaired_electrons": 1}, {"uncorrected_energy_over_this_in_hse06_ev": 1.04, "unpaired_electrons": 3}], "unpaired_electrons_tried_in_either_method": [1, 3], "starts": {"HSE06": 7, "r²SCAN": 24}, "largest_force_ev_per_angstrom": 0.032, "relaxed_positions_of_atoms_that_moved_over_0.15_angstrom": {"Ge1": [4.99, 0.42, 0.4], "Ge3": [-0.42, 3.22, 10.48], "Ge4": [0.67, 9.32, 10.68], "Ge5": [4.21, 2.4, 9.42], "Ge7": [1.38, 0.13, 5.82], "Ge8": [5.78, 10.8, 8.23], "Ge9": [2.21, 3.0, 5.34], "Ge10": [1.5, 2.21, 8.1], "Ge11": [11.23, 9.2, 7.29], "Ge13": [2.14, 6.88, 8.04], "Ge14": [6.92, 9.19, 5.84], "Ge15": [1.09, 8.3, 3.33], "Ge16": [6.63, 1.73, 7.64], "Ge17": [6.29, 2.76, 1.76], "Ge18": [10.67, 6.14, 3.4], "Ge19": [3.45, 4.17, 2.76], "Ge20": [3.95, 5.58, 10.48], "Ge21": [1.71, 9.35, 6.19], "Ge23": [-0.4, 6.47, 10.09], "Ge24": [3.5, 7.08, 1.73], "Ge25": [2.02, 1.84, 1.26], "Ge27": [7.61, 5.13, 3.0], "Ge29": [9.17, 2.21, 5.93], "Ge30": [6.26, 7.97, 3.07], "Ge31": [9.28, 6.98, 6.12], "Ge33": [9.33, 1.57, 8.79], "Ge35": [8.63, 6.29, 8.91], "O36": [11.23, 1.7, 2.72], "O37": [2.11, 3.44, 1.96], "O38": [2.34, 3.33, 7.04], "O39": [3.03, 6.2, 11.82], "O40": [0.38, 10.33, 0.26], "O41": [0.33, 3.18, 8.91], "O42": [0.02, 9.59, 9.09], "O43": [9.92, 2.55, 7.47], "O45": [1.56, 0.75, 2.52], "O46": [3.42, 6.47, 9.1], "O47": [2.17, 8.15, 1.93], "O48": [0.83, 1.97, 0.04], "O49": [5.18, 1.32, 10.39], "O50": [9.56, 0.57, 5.47], "O51": [2.59, 5.96, 6.47], "O53": [8.13, 7.7, -0.22], "O54": [2.49, 1.29, 5.13], "O55": [-0.43, 4.91, 10.89], "O56": [7.64, 1.93, 9.05], "O58": [7.2, 3.42, 3.11], "O59": [6.66, 3.36, 11.73], "O60": [4.84, 3.76, 1.81], "O61": [9.31, -0.1, 8.24], "O62": [2.74, 1.53, 9.1], "O63": [4.97, 8.01, 1.9], "O64": [6.04, 12.33, 7.45], "O65": [5.17, 2.63, 7.97], "O66": [8.89, 5.68, 3.94], "O67": [8.86, 5.7, 7.27], "O68": [2.01, 11.06, 6.4], "O69": [8.06, 10.47, 6.07], "O71": [9.92, 9.4, 0.68], "O72": [9.81, 8.22, 7.3], "O73": [3.67, 3.87, 10.21], "O74": [5.69, 9.51, 7.04], "O75": [5.97, 1.05, 1.73], "O76": [2.19, 8.78, 4.63], "O77": [9.92, 3.22, 4.79], "O79": [3.43, 1.14, 0.57], "O80": [10.77, 10.82, 6.92], "O81": [10.2, 6.74, 9.54], "O82": [3.89, 6.23, 6.39], "O83": [11.01, 4.52, 2.75], "O84": [0.35, 7.66, 11.11], "O85": [0.54, 6.44, 8.57], "O86": [3.54, 3.7, 4.45], "O87": [7.78, 8.5, 2.45], "O90": [10.25, 2.08, 10.16], "O92": [2.46, 8.5, 7.53], "O93": [0.25, 6.87, 3.69], "O94": [7.42, 2.37, 6.2], "O95": [0.62, 3.52, 4.91], "O99": [0.03, 9.64, 2.99], "O100": [7.83, 5.59, 1.32], "O101": [7.73, 7.67, 5.62], "O102": [5.91, 9.07, 4.38], "O103": [7.0, 10.23, 9.39], "O104": [0.01, 9.05, 6.33], "O105": [5.64, 5.88, 10.67], "O106": [0.71, 0.94, 7.22], "O107": [3.39, 5.89, 3.03], "Cu108": [4.87, 5.93, 4.87]}}, {"charge": "−1", "unpaired_electrons": 0, "carriers": "on or beside the defect", "formation_energy_in_r2scan_ev": 7.29, "correction_included_in_hse06_ev": 0.31, "bonds_of_the_added_Cu": "O at 1.78, O at 1.80, O at 1.81, O at 1.83 Å", "other_minima": [{"uncorrected_energy_over_this_in_hse06_ev": 0.14, "unpaired_electrons": 2}, {"uncorrected_energy_over_this_in_hse06_ev": 0.99, "unpaired_electrons": 0}, {"uncorrected_energy_over_this_in_hse06_ev": 2.97, "unpaired_electrons": 2, "carriers": "some away from the defect"}], "unpaired_electrons_tried_in_either_method": [0, 2], "starts": {"HSE06": 4, "r²SCAN": 22}, "largest_force_ev_per_angstrom": 0.033, "relaxed_positions_of_atoms_that_moved_over_0.15_angstrom": {"Ge3": [-0.61, 3.28, 10.61], "Ge7": [1.53, 0.39, 5.96], "Ge9": [2.16, 3.35, 5.64], "Ge10": [1.37, 2.32, 8.28], "Ge12": [0.09, 0.64, 3.19], "Ge13": [1.94, 6.77, 7.77], "Ge19": [3.38, 4.51, 0.98], "Ge20": [4.08, 5.11, 9.67], "Ge24": [3.59, 7.45, 2.19], "Ge25": [1.94, 1.88, 1.18], "Ge28": [11.38, 3.15, 3.85], "Ge29": [9.11, 2.07, 5.75], "Ge33": [9.17, 1.75, 8.67], "O36": [11.53, 1.86, 2.69], "O37": [2.15, 3.54, 1.72], "O38": [2.33, 3.46, 7.39], "O39": [2.89, 4.39, 10.74], "O41": [0.11, 3.19, 9.04], "O43": [9.75, 2.63, 7.28], "O44": [11.07, 11.62, 1.88], "O45": [1.7, 0.82, 2.53], "O46": [3.4, 6.28, 8.62], "O48": [0.54, 1.92, 0.15], "O50": [9.61, 0.42, 5.48], "O51": [1.45, 5.85, 6.39], "O54": [2.57, 1.65, 5.31], "O60": [4.87, 3.96, 1.66], "O62": [2.63, 1.59, 9.24], "O65": [4.88, 1.57, 7.41], "O68": [2.03, 11.32, 6.82], "O71": [10.05, 9.4, 0.75], "O73": [4.81, 3.73, 8.91], "O76": [2.33, 9.69, 4.7], "O77": [9.77, 3.03, 4.5], "O78": [-0.03, 12.24, 4.94], "O80": [10.81, 10.89, 7.2], "O82": [3.58, 6.8, 3.78], "O85": [0.52, 6.63, 8.81], "O86": [3.1, 4.5, 4.81], "O90": [9.96, 2.35, 10.1], "O92": [2.5, 8.41, 7.39], "O93": [1.0, 7.27, 4.25], "O94": [7.35, 2.09, 5.85], "O95": [0.4, 3.34, 5.41], "O100": [7.74, 5.44, 1.2], "O104": [0.1, 9.24, 6.42], "O105": [5.41, 5.77, 10.62], "O107": [3.24, 6.23, 1.0]}}, {"charge": "−2", "unpaired_electrons": 1, "carriers": "on or beside the defect", "lowest_of_the_charges_tried_at_fermi_levels": "above 2.42 eV", "formation_energy_in_r2scan_ev": 9.02, "correction_included_in_hse06_ev": 0.64, "bonds_of_the_added_Cu": "O at 1.78, O at 1.85, O at 2.06 Å", "atoms_with_most_spin": [{"atom": "Cu108", "spin": 0.7}, {"atom": "O82", "spin": 0.15, "from_the_added_atom_angstrom": 1.8, "bonds": "Ge at 1.73, Cu at 1.78 Å"}, {"atom": "O51", "spin": 0.11, "from_the_added_atom_angstrom": 1.8, "bonds": "Ge at 1.71, Cu at 1.85 Å"}], "unpaired_electrons_tried_in_either_method": [1], "starts": {"HSE06": 1, "r²SCAN": 14}, "largest_force_ev_per_angstrom": 0.024, "relaxed_positions_of_atoms_that_moved_over_0.15_angstrom": {"Ge1": [5.01, 0.38, 0.42], "Ge3": [-0.35, 3.33, 10.65], "Ge4": [0.7, 9.46, 10.62], "Ge5": [4.18, 2.42, 9.52], "Ge6": [8.91, 8.06, 1.34], "Ge7": [1.5, 0.17, 5.8], "Ge8": [6.16, 10.75, 8.1], "Ge9": [2.1, 3.18, 5.6], "Ge10": [1.46, 2.04, 8.28], "Ge11": [11.25, 9.34, 7.29], "Ge13": [2.09, 6.77, 7.83], "Ge14": [6.17, 8.12, 6.07], "Ge15": [1.07, 8.31, 3.31], "Ge16": [6.58, 1.8, 7.74], "Ge17": [6.29, 2.69, 1.81], "Ge18": [10.64, 6.16, 3.44], "Ge19": [3.5, 4.21, 3.02], "Ge20": [3.86, 5.61, 10.44], "Ge21": [1.73, 9.41, 6.16], "Ge22": [4.09, 10.12, 10.41], "Ge23": [-0.35, 6.54, 10.03], "Ge24": [3.44, 7.04, 1.7], "Ge25": [2.09, 1.83, 1.45], "Ge27": [7.68, 5.04, 2.93], "Ge28": [11.26, 3.14, 3.84], "Ge29": [9.07, 2.31, 6.12], "Ge30": [6.16, 7.73, 3.05], "Ge31": [9.29, 7.11, 6.19], "Ge33": [9.36, 1.9, 9.01], "Ge34": [9.11, 11.7, 7.34], "Ge35": [8.6, 6.25, 8.92], "O36": [11.37, 1.73, 2.81], "O37": [2.15, 3.3, 2.42], "O38": [2.28, 3.26, 7.32], "O39": [2.92, 6.16, 11.81], "O40": [0.29, 10.39, 0.24], "O41": [0.14, 2.81, 9.07], "O42": [0.09, 9.83, 9.04], "O43": [9.82, 2.84, 7.61], "O45": [1.57, 0.58, 2.52], "O46": [3.31, 6.44, 9.04], "O47": [2.12, 8.13, 1.9], "O48": [0.85, 2.14, 0.3], "O49": [5.17, 1.33, 10.44], "O50": [9.36, 0.61, 5.9], "O51": [2.36, 5.85, 6.41], "O54": [2.43, 1.51, 5.14], "O55": [-0.03, 5.03, 10.86], "O56": [7.62, 1.99, 9.15], "O57": [10.18, 7.1, 2.0], "O58": [7.37, 3.3, 3.03], "O60": [4.82, 3.6, 2.12], "O61": [9.73, 0.22, 8.72], "O62": [2.73, 1.46, 9.3], "O63": [4.94, 7.9, 1.79], "O64": [5.95, 12.45, 7.53], "O65": [5.12, 2.72, 8.08], "O66": [8.91, 5.64, 3.93], "O67": [8.85, 5.77, 7.26], "O68": [2.2, 11.11, 6.23], "O69": [7.78, 10.64, 7.24], "O70": [6.25, 5.98, 3.32], "O71": [9.83, 9.43, 0.76], "O73": [3.6, 3.88, 10.28], "O74": [5.57, 9.34, 7.15], "O75": [6.03, 0.97, 1.75], "O76": [2.16, 8.8, 4.59], "O77": [9.82, 3.12, 4.81], "O79": [3.5, 1.2, 0.7], "O80": [10.59, 10.9, 6.99], "O81": [10.16, 6.52, 9.69], "O82": [5.49, 6.58, 6.47], "O83": [11.03, 4.51, 2.84], "O84": [0.32, 7.81, 11.02], "O85": [0.46, 6.54, 8.47], "O86": [3.47, 4.0, 4.81], "O87": [7.66, 8.45, 2.51], "O88": [7.99, 4.92, 9.89], "O89": [4.32, 11.15, 11.88], "O90": [10.18, 2.57, 10.39], "O92": [2.39, 8.48, 7.47], "O93": [0.21, 6.89, 3.68], "O94": [7.34, 2.56, 6.34], "O95": [0.47, 3.61, 5.23], "O96": [2.42, 9.64, 10.61], "O97": [4.5, 10.93, 8.97], "O98": [10.62, 6.89, 5.09], "O99": [0.01, 9.66, 2.96], "O100": [8.03, 5.41, 1.24], "O101": [7.87, 7.94, 5.64], "O102": [5.57, 8.56, 4.45], "O103": [6.99, 10.23, 9.65], "O104": [0.0, 9.37, 6.27], "O106": [0.83, 0.76, 7.3], "O107": [3.33, 5.92, 3.05], "Cu108": [4.1, 5.67, 5.83]}}]}